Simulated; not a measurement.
{"formula": "SrAlSiN3", "space_group": "P2_1", "property": "spin–orbit splittings at the band edges", "method": {"name": "r²SCAN with spin–orbit coupling", "program": "dft", "known_error": "In our tests on 11 semiconductors with no atom heavier than tellurium, r²SCAN's split-off energies were typically 5% under the measured ones (in Carrier and Wei, arXiv:cond-mat/0403409), while its gaps are usually too narrow, and its spin splittings have had only one test against measurement (Sakano et al., arXiv:1205.3005)."}, "notes": ["The bands, and so the gap, were made self-consistent with spin–orbit coupling, with no atom moved.", "Coordinates of k are in the reciprocal axes of the conventional cell.", "The remaining notes are on the crystal's structure and ground state.", "The gap in r²SCAN is typically 20 to 30% too narrow, by our tests."], "values": {"r²SCAN_gap_without_the_coupling_eV": 3.88, "r²SCAN_gap_with_the_coupling_eV": 3.87, "valence_top_at": "Γ", "conduction_bottom_at": "near k = (0.31, 0, 0.32)", "valence_spin_splitting_meV": 0, "valence_spin_splitting_coefficient_α_eV_Å": "under 0.05", "conduction_spin_splitting_meV": 14}, "structure": {"cell": {"a": 5.692, "b": 5.16, "c": 5.725, "beta": 119.35}, "sites": [["Sr", "2a", 0.1835, 0, 0.1891], ["Al", "2a", 0.4737, 0.982, 0.8266], ["Si", "2a", 0.1708, 0.4875, 0.5277], ["N", "2a", 0.1386, 0.1572, 0.6033], ["N", "2a", 0.2831, 0.5005, 0.2996], ["N", "2a", 0.3825, 0.6331, 0.8354]], "relaxed_in": "r²SCAN", "starting_structure": "a calculated one from the Materials Project"}, "ground_state": {"method": "r²SCAN", "program": "dft", "energy_above_hull_meV_per_atom": 6, "magnetic_order": "none"}, "notes_on_the_results": {"notes": ["Without the coupling, neither edge is a threefold level that lies clear of the other bands, so no split-off energy is given.", "Spins at the valence edge: the band's two branches lie within 1 meV of each other. Near Γ they have no splitting that is linear in k, or one with a coefficient under 0.05 eV Å. The fit gives about 0.008, which is too small to be resolved here.", "Spins at the conduction edge: the band's two branches lie 14 meV apart, with their spins along [3 0 −1]. The edge is a valley away from the k-points at which time reversal makes them meet, so it has no linear coefficient. Of such points the band comes nearest to the edge at Γ, 128 meV higher, near which its branches part by 2αk, with α of 0.05 eV Å roughly along [1 0 −3], under 0.05 roughly along [3 0 2], and next to nothing at right angles to both."]}, "run_times": {"this_property": ["r²SCAN+SOC single point with band energies (12 atoms, 64 k-points, with a search for the band edges over many further k-points): 27 s on 16 vCPUs (AMD EPYC)."]}}